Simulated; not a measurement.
{"formula": "In2Te3", "space_group": "Cc", "property": "infrared spectrum", "method": {"name": "r²SCAN+rVV10, from the harmonic vibrations at Γ and the Born charges, with the response to a field in r²SCAN", "program": "dft", "known_error": "In our tests of r²SCAN on 200 measured infrared and Raman lines of 41 crystals, half of the frequencies were within 1.6% and nine in ten within 7%, soft ones worst, but no intensity was compared with a measurement."}, "notes": ["By symmetry, the optical modes are 13A′ + 14A″, seen in both Raman and infrared spectra.", "Only a few kinds of bond are examined in naming a mode's motion, so it may also stretch others.", "The lines are at their harmonic, transverse frequencies. Stability away from Γ wasn't calculated. Intensities are areas, averaged over directions and for a mole of the formula as it's written. A relative one has the largest as 100. Brackets give the direction of the field that is absorbed. Only the main shares of the kinetic energy are given.", "The values leave out spin–orbit coupling.", "The remaining notes are on the crystal's structure and ground state.", "Without spin–orbit coupling, a narrow gap in r²SCAN+rVV10 of a compound of Sb, Te, Hg or Tl can be too wide as well as too narrow.", "With spin–orbit coupling a gap in r²SCAN+rVV10 is usually too narrow, so it needn't be nearer the real one than the gap without."], "structure": {"cell": {"a": 13.137, "b": 7.614, "c": 8.373, "beta": 120.33}, "sites": [["In", "4a", 0, 0.0663, 0], ["In", "4a", 0.1612, 0.4068, 0.4978], ["Te", "4a", 0.0127, 0.4236, 0.1094], ["Te", "4a", 0.2194, 0.0806, 0.6531], ["Te", "4a", 0.3605, 0.3752, 0.1109]], "relaxed_in": "r²SCAN+rVV10", "starting_structure": "a calculated one from the Open Quantum Materials Database"}, "values": {"infrared_active_lines": 27, "strongest_line_cm-1": 140, "its_intensity_km_per_mol": 152, "total_intensity_km_per_mol": 659, "highest_polar_longitudinal_frequency_cm-1": 197, "lines": [{"frequency_cm-1": 28, "symmetry": "A′ (⊥ b)", "relative_intensity": 5, "raman_active": true, "kinetic_energy": "Te 73%, In 27%"}, {"frequency_cm-1": 33, "symmetry": "A″ (∥ b)", "relative_intensity": 0, "raman_active": true, "kinetic_energy": "Te 65%, In 35%"}, {"frequency_cm-1": 35, "symmetry": "A′ (⊥ b)", "relative_intensity": 4, "raman_active": true, "kinetic_energy": "Te 69%, In 31%"}, {"frequency_cm-1": 41, "symmetry": "A″ (∥ b)", "relative_intensity": 1, "raman_active": true, "kinetic_energy": "Te 77%, In 23%"}, {"frequency_cm-1": 47, "symmetry": "A″ (∥ b)", "relative_intensity": 0, "raman_active": true, "kinetic_energy": "Te 54%, In 46%"}, {"frequency_cm-1": 50, "symmetry": "A′ (⊥ b)", "relative_intensity": 0, "raman_active": true, "kinetic_energy": "In 52%, Te 48%"}, {"frequency_cm-1": 60, "symmetry": "A′ (⊥ b)", "relative_intensity": 0, "raman_active": true, "kinetic_energy": "Te 61%, In 39%"}, {"frequency_cm-1": 62, "symmetry": "A″ (∥ b)", "relative_intensity": 0, "raman_active": true, "kinetic_energy": "Te 65%, In 35%"}, {"frequency_cm-1": 65, "symmetry": "A′ (⊥ b)", "relative_intensity": 2, "raman_active": true, "kinetic_energy": "Te 55%, In 45%"}, {"frequency_cm-1": 68, "symmetry": "A″ (∥ b)", "relative_intensity": 1, "raman_active": true, "kinetic_energy": "Te 58%, In 42%"}, {"frequency_cm-1": 78, "symmetry": "A″ (∥ b)", "relative_intensity": 0, "raman_active": true, "kinetic_energy": "Te 63%, In 37%"}, {"frequency_cm-1": 105, "symmetry": "A′ (⊥ b)", "relative_intensity": 3, "raman_active": true, "kinetic_energy": "Te 93%"}, {"frequency_cm-1": 125, "symmetry": "A″ (∥ b)", "relative_intensity": 0, "raman_active": true, "kinetic_energy": "Te 93%"}, {"frequency_cm-1": 129, "symmetry": "A″ (∥ b)", "relative_intensity": 2, "raman_active": true, "kinetic_energy": "Te 95%"}, {"frequency_cm-1": 130, "symmetry": "A′ (⊥ b)", "relative_intensity": 2, "raman_active": true, "kinetic_energy": "Te 96%"}, {"frequency_cm-1": 140, "symmetry": "A′ (⊥ b)", "relative_intensity": 100, "raman_active": true, "kinetic_energy": "Te 50%, In 50%", "motion": "stretches In–Te"}, {"frequency_cm-1": 143, "symmetry": "A′ (⊥ b)", "relative_intensity": 26, "raman_active": true, "kinetic_energy": "Te 62%, In 38%", "motion": "stretches In–Te"}, {"frequency_cm-1": 145, "symmetry": "A″ (∥ b)", "relative_intensity": 51, "raman_active": true, "kinetic_energy": "Te 54%, In 46%", "motion": "stretches In–Te"}, {"frequency_cm-1": 146, "symmetry": "A″ (∥ b)", "relative_intensity": 7, "raman_active": true, "kinetic_energy": "In 57%, Te 43%", "motion": "stretches In–Te"}, {"frequency_cm-1": 155, "symmetry": "A′ (⊥ b)", "relative_intensity": 20, "raman_active": true, "kinetic_energy": "In 53%, Te 47%", "motion": "stretches In–Te"}, {"frequency_cm-1": 157, "symmetry": "A″ (∥ b)", "relative_intensity": 2, "raman_active": true, "kinetic_energy": "In 56%, Te 44%", "motion": "stretches In–Te"}, {"frequency_cm-1": 160, "symmetry": "A′ (⊥ b)", "relative_intensity": 76, "raman_active": true, "kinetic_energy": "In 59%, Te 41%", "motion": "stretches In–Te"}, {"frequency_cm-1": 161, "symmetry": "A″ (∥ b)", "relative_intensity": 2, "raman_active": true, "kinetic_energy": "In 57%, Te 43%", "motion": "stretches In–Te"}, {"frequency_cm-1": 183, "symmetry": "A″ (∥ b)", "relative_intensity": 64, "raman_active": true, "kinetic_energy": "In 57%, Te 43%", "motion": "stretches In–Te"}, {"frequency_cm-1": 183, "symmetry": "A′ (⊥ b)", "relative_intensity": 27, "raman_active": true, "kinetic_energy": "In 56%, Te 44%", "motion": "stretches In–Te"}, {"frequency_cm-1": 190, "symmetry": "A″ (∥ b)", "relative_intensity": 10, "raman_active": true, "kinetic_energy": "In 60%, Te 40%", "motion": "stretches In–Te"}, {"frequency_cm-1": 191, "symmetry": "A′ (⊥ b)", "relative_intensity": 26, "raman_active": true, "kinetic_energy": "In 63%, Te 37%", "motion": "stretches In–Te"}]}, "ground_state": {"method": "r²SCAN+rVV10", "program": "dft", "energy_above_hull_meV_per_atom": 7, "magnetic_order": "none"}, "notes_on_the_results": {"notes": ["The Born charges, as means over directions and each element's atoms, are 2.72 for In and −1.81 for Te. A line's dipole needn't follow from the mean Born charges, since their principal values run from −2.59 to −0.58 for Te.", "The remaining notes are on the crystal's structure and ground state.", "The crystal lies 7 meV per atom above another structure of this formula, one from our own calculations in space group Cc too but with its atoms arranged differently."]}, "run_times": {"this_property": ["r²SCAN+rVV10 finite-difference Γ-point phonons with their ground state (10 atoms, 64 k-points): 2.5 min on 16 vCPUs (AMD EPYC).", "r²SCAN DFPT permittivity and Born charges with their ground state (10 atoms, 64 k-points, further k-points of its own for the field's response): 99 s on 16 vCPUs (AMD EPYC).", "Together these used 67 vCPU-minutes."]}}